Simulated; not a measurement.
{"formula": "Na2Ga2GeS6", "space_group": "Fdd2", "property": "the gap and the moments in a hybrid functional", "method": {"name": "a hybrid functional, starting from the crystal as relaxed in r²SCAN", "program": "dft", "settings": {"hybrid": "PBE0"}, "run_in": "PBE0", "as_run": ["The DFT code calculated the crystal as relaxed in r²SCAN, with no atom moved, in PBE0, which has 25% exact exchange at every range, with the rest of exchange and correlation from PBE."], "in_general": "Bands and any moments are made self-consistent in the hybrid from the ground state's magnetic order, with atoms held and without spin–orbit coupling. The less a crystal screens, the more exact exchange it needs. In our tests against 125 nonmagnetic solids' measured gaps, HSE06 was mostly nearer where PBE0 gave under 5 eV, which averaged 0.5 too wide. PBE0 was nearer above. Beyond 6.5 eV both fell short. The DFT code gives the levels and the moments, and our own scripts find the band edges among them."}, "notes": ["The DFT code calculated the crystal as relaxed in r²SCAN, with no atom moved, in PBE0, which has 25% exact exchange at every range, with the rest of exchange and correlation from PBE."], "values": {"band_gap_by_PBE0_in_eV": 4.56}, "structure": {"cell": {"a": 12.588, "b": 22.667, "c": 7.322}, "sites": [["Na", "16b", 0.0834, 0.2049, 0], ["Ga", "16b", 0.1092, 0.1171, 0.538], ["Ge", "8a", 0, 0, 0.2536], ["S", "16b", 0.0502, 0.4251, 0.5806], ["S", "16b", 0.0643, 0.3612, 0.0689], ["S", "16b", 0.1109, 0.2735, 0.6763]], "relaxed_in": "r²SCAN", "starting_structure": "a measured one from the Crystallography Open Database"}, "notes_on_the_results": {"notes": ["Band gap (PBE0): 4.56 eV, direct, at Γ. r²SCAN's own gap is 3.25 eV, and direct."]}, "run_times": {"this_calculation": ["PBE0 single point with band energies (22 atoms, 15 k-points, bands at 5 k-points): 2.5 min on 16 vCPUs (AMD EPYC)."]}}